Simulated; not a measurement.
{"formula": "VPd5Au4", "space_group": "P4/mmm", "property": "Mössbauer parameters", "of": {"nucleus": "197Au"}, "method": {"name": "r²SCAN", "program": "dft", "known_error": "Those of linear gold(I) were 11 to 38% too small, and those of square-planar gold(III) up to 1.9 mm/s off, most of all where the measured one is near zero. These runs use the DFT code's usual PAW data, as the ground state did."}, "notes": ["The hyperfine field rests on the calculated magnetic order, leaves out its orbital and dipolar parts, which can be as large, and isn't given as a value. It has hardly been tested at this nucleus, and may be several times off.", "Spin–orbit coupling is left out, which can move the gradients at and beside Au. In our tests it moved some heavy elements' by next to nothing, and Bi's in Bi₂Se₃ by over half.", "The gradients are those of the magnetic state, whose order, uneven filling of the orbitals or slight distortion can give a site a gradient or an asymmetry that the structure's symmetry forbids.", "The remaining notes are on the crystal's structure and ground state.", "r²SCAN can give a metal moments that are too large, or that the real one lacks, and can choose the wrong order."], "caution": "Some of these results are doubtful; see the notes after them.", "structure": {"cell": {"a": 2.819, "c": 19.908}, "sites": [["V", "1a", 0, 0, 0], ["Pd", "1d", 0.5, 0.5, 0.5], ["Pd", "2h", 0.5, 0.5, 0.0896], ["Pd", "2h", 0.5, 0.5, 0.2964], ["Au", "2g", 0, 0, 0.1951], ["Au", "2g", 0, 0, 0.3983]], "relaxed_in": "r²SCAN", "starting_structure": "a calculated one from the Alexandria database"}, "values": {"sites": {"Au1": {"isomer_shift_mm_per_s": null, "quadrupole_splitting_mm_per_s": 0.24, "Vzz_1e21_V_per_m2": 2.22, "asymmetry": 0.05, "Vzz_axis": "along c", "contact_hyperfine_field_T": null}, "Au2": {"isomer_shift_mm_per_s": null, "quadrupole_splitting_mm_per_s": -0.08, "contact_hyperfine_field_T": null}}}, "ground_state": {"method": "r²SCAN", "program": "dft", "energy_above_hull_meV_per_atom": 30, "magnetic_order": "antiferromagnetic"}, "notes_on_the_results": {"notes": ["The parameters are for atoms at rest. Velocities are for the γ ray of 77.3 keV. The splitting has the sign of eQVzz, for the ground level's tabulated quadrupole moment Q of +547 mb (Stone, IAEA, INDC(NDS)-0833, 2021). A site's number counts its element's sites in the structure's order.", "At Au1 the isomer shift comes out as +0.50 mm/s.", "At Au1 the calculation gives a contact hyperfine field of size 19.1 T.", "At Au2 the isomer shift comes out as +0.26 mm/s.", "At Au2, a coarser mesh of k-points changes the quadrupole splitting by 0.04 mm/s.", "So its gradient, in 10²¹ V/m², isn't given as a value: Vzz = −0.76 along c and η = 0.41.", "At Au2 the calculation gives a contact hyperfine field of size 0.7 T.", "By Löwdin's projections in the DFT code, Au1's d orbitals hold 9.74 electrons, and dxy + dx²−y² − (dxz + dyz)/2 − dz² is −0.01, with z along the axis of Vzz; Au2's d orbitals hold 9.73 electrons, and dxy + dx²−y² − (dxz + dyz)/2 − dz² is −0.01, with z along the axis of Vzz. These counts move charge from anions to cations, so they compare only between sites with like neighbours, and to about 0.03 electron. A positive imbalance makes Vzz more positive, but uneven p orbitals, which aren't counted, often outweigh it.", "The isomer shift is against a source in Pt, from the density at the nucleus by a straight line that is fitted to the measured shifts of 12 sites. It misses those by nearly a fifth of their range, so the shift isn't given as a value.", "The remaining notes are on the crystal's structure and ground state.", "In its magnetic order, a distortion strains the crystal by up to 0.3%, which is averaged out in the structure that is given."]}, "run_times": {"this_property": ["r²SCAN single point with electric field gradients (20 atoms, 576 k-points, spin-polarised): 4.7 min on 16 vCPUs (Intel Xeon).", "r²SCAN single point with electric field gradients on a coarser k-mesh as a check (20 atoms, 280 k-points, spin-polarised): 4.4 min on 16 vCPUs (Intel Xeon).", "r²SCAN single point (20 atoms, 648 k-points, spin-polarised): 5.8 min on 16 vCPUs (AMD EPYC).", "Together these used 4.0 vCPU-hours."]}}